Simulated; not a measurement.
{"formula": "Ba2Ta2O7", "space_group": "Imma", "property": "electric field gradients and quadrupole couplings", "method": {"name": "r²SCAN", "program": "dft", "known_error": "In our tests on 74 crystals, 83 quadrupole couplings of various elements lay typically 10% from the measured ones, and within 25% four times in five, though small ones can be far off."}, "notes": ["The gradients are for atoms at rest. Vzz is the tensor's principal value of largest size. A coupling is the size of eQVzz/h, for the isotope's tabulated quadrupole moment Q (Stone, IAEA, INDC(NDS)-0833, 2021). A site's number counts its element's sites in the structure's order.", "Spin–orbit coupling is left out, which can move the gradients at and beside Ta. In our tests it moved some heavy elements' by next to nothing, and Bi's in Bi₂Se₃ by over half.", "The remaining notes are on the crystal's structure and ground state.", "In a wide-gap oxide of Ti, V, Nb, Ta, Mo or W, the gap in r²SCAN is typically 0 to 15% below the measured edge of absorption, by our tests.", "With spin–orbit coupling a gap in r²SCAN is usually too narrow, so it needn't be nearer the real one than the gap without."], "caution": "Some of these results are doubtful; see the notes after them.", "structure": {"cell": {"a": 7.647, "b": 10.698, "c": 7.971}, "sites": [["Ba", "4a", 0, 0, 0], ["Ba", "4c", 0.25, 0.25, 0.25], ["Ta", "4b", 0, 0, 0.5], ["Ta", "4d", 0.25, 0.25, 0.75], ["O", "4e", 0, 0.25, 0.8358], ["O", "8h", 0, 0.0906, 0.2901], ["O", "16j", 0.1895, 0.1187, 0.5821]], "relaxed_in": "r²SCAN", "starting_structure": "a calculated one from the Materials Project"}, "values": {"sites": {"Ba1": {"Vzz_1e21_V_per_m2": -16.1, "asymmetry": 0.81, "isotope": "137Ba", "quadrupole_coupling_size_MHz": 91.6, "highest_NQR_line_MHz": 50.6}, "Ba2": {"Vzz_1e21_V_per_m2": 25.8, "asymmetry": 0.39, "isotope": "137Ba", "quadrupole_coupling_size_MHz": 147, "highest_NQR_line_MHz": 75.5}, "Ta1": {"Vzz_1e21_V_per_m2": -41.1, "asymmetry": 0.02, "isotope": "181Ta", "quadrupole_coupling_size_MHz": 3150, "highest_NQR_line_MHz": 675}, "Ta2": {"Vzz_1e21_V_per_m2": 13.1, "asymmetry": 0.06, "isotope": "181Ta", "quadrupole_coupling_size_MHz": 1005, "highest_NQR_line_MHz": 215}, "O1": {"Vzz_1e21_V_per_m2": 2.0, "asymmetry": 0.21, "Vzz_axis": "along a", "isotope": "17O", "quadrupole_coupling_size_MHz": 1.24, "highest_NQR_line_MHz": 0.369}, "O2": {"Vzz_1e21_V_per_m2": -1.05, "asymmetry": 0.2, "Vzz_axis": "at 42° to its shortest bond (to Ta)", "isotope": "17O", "quadrupole_coupling_size_MHz": 0.648, "highest_NQR_line_MHz": 0.193}, "O3": {"Vzz_1e21_V_per_m2": -2.33, "asymmetry": 0.89, "Vzz_axis": "at 86° to its shortest bond (to Ta)", "isotope": "17O", "quadrupole_coupling_size_MHz": 1.44, "highest_NQR_line_MHz": 0.388}}}, "ground_state": {"method": "r²SCAN", "program": "dft", "energy_above_hull_meV_per_atom": 52, "magnetic_order": "none"}, "notes_on_the_results": {"notes": ["By Löwdin's projections, O1's p orbital along the axis of Vzz holds 1.62 electrons, and the two across it 1.68 each on average; O2's p orbital along the axis of Vzz holds 1.66 electrons, and the two across it 1.65 each on average; O3's p orbital along the axis of Vzz holds 1.70 electrons, and the two across it 1.64 each on average. These counts move charge from anions to cations, so they compare only between sites with like neighbours, and to about 0.03 electron. In our tests an imbalance of under 0.2 electron followed the gradient poorly.", "Where the asymmetry is near 1, Vzz's sign and axis say little.", "The remaining notes are on the crystal's structure and ground state.", "Another structure of this formula, one from the Materials Project in space group Cmcm, lies 38 meV per atom below the crystal."]}, "run_times": {"this_property": ["r²SCAN single point with electric field gradients (22 atoms, 5×5×5 k-mesh): 16 s on 4 vCPUs (AMD EPYC).", "r²SCAN single point (22 atoms, 5×5×5 k-mesh): 30 s on 4 vCPUs (AMD EPYC).", "Together these used 3.1 vCPU-minutes."]}}